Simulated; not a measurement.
{"formula": "In2Bi", "space_group": "I4/mmm", "property": "electric field gradients and quadrupole couplings", "method": {"name": "r²SCAN+rVV10", "program": "dft", "known_error": "In our tests on 74 crystals, 83 quadrupole couplings of various elements lay typically 10% from the measured ones, and within 25% four times in five, though small ones can be far off."}, "notes": ["The gradients are for atoms at rest. Vzz is the tensor's principal value of largest size. A coupling is the size of eQVzz/h, for the isotope's tabulated quadrupole moment Q (Stone, IAEA, INDC(NDS)-0833, 2021, and for Bi arXiv:2503.19488). The gradients are calculated with harder PAW data than usual, which can change the gradients at elements other than Bi by about a tenth.", "Spin–orbit coupling is left out, which can move the gradients at and beside In and Bi. In our tests it moved some heavy elements' by next to nothing, and Bi's in Bi₂Se₃ by over half."], "caution": "Some of these results are doubtful; see the notes after them.", "values": {"sites": {"In": {"Vzz_1e21_V_per_m2": -1.55, "asymmetry": 0.0, "isotope": "115In", "quadrupole_coupling_size_MHz": 28.8, "highest_NQR_line_MHz": 4.81}, "Bi": {"Vzz_1e21_V_per_m2": 19.4, "asymmetry": 0.0, "Vzz_axis": "along c (towards a neighbouring In)", "isotope": "209Bi", "quadrupole_coupling_size_MHz": 198, "highest_NQR_line_MHz": 32.9}}}, "structure": {"cell": {"a": 4.123, "c": 9.899}, "sites": [["In", "4e", 0, 0, 0.3353], ["Bi", "2a", 0, 0, 0]], "relaxed_in": "r²SCAN+rVV10", "starting_structure": "a calculated one from the Alexandria database"}, "ground_state": {"method": "r²SCAN+rVV10", "program": "dft", "energy_above_hull_meV_per_atom": 85, "magnetic_order": "none"}, "notes_on_the_results": {"notes": ["By Löwdin's projections, Bi's p orbital along the axis of Vzz holds 0.94 electrons, and the two across it 1.02 each on average. These counts move charge from anions to cations, so they compare only between sites with like neighbours, and to about 0.03 electron. In our tests an imbalance of under 0.2 electron followed the gradient poorly.", "At In, a coarser mesh of k-points may change the gradient by up to a quarter, or by 0.04 × 10²¹ V/m² where it is small.", "The remaining notes are on the crystal's structure and ground state.", "Another structure of this formula, one from the Materials Project in space group P6_3/mmc, lies 36 meV per atom below the crystal."]}, "run_times": {"this_property": ["r²SCAN+rVV10 single point with electric field gradients (3 atoms, 12,348 k-points, 800 eV cutoff): 35 s on 16 vCPUs (Intel Xeon).", "r²SCAN+rVV10 single point with electric field gradients (3 atoms, 4,800 k-points, 800 eV cutoff): 51 s on 4 vCPUs (Intel Xeon).", "r²SCAN+rVV10 single point (3 atoms, 3,087 k-points): 27 s on 4 vCPUs (Intel Xeon).", "Together these used 15 vCPU-minutes."]}}